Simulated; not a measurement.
{"formula": "PbF2", "space_group": "Fm-3m", "property": "the optical frequencies, with the atoms that move in each", "method": {"name": "lattice dynamics at Γ, starting from the crystal as relaxed in r²SCAN+D3", "program": "our DFT code", "run_in": "r²SCAN+D3", "as_run": ["Our DFT code calculated the vibrations at Γ by perturbation theory in r²SCAN+D3, for the relaxed crystal."], "in_general": "The harmonic frequencies at the zone centre of the primitive cell are calculated in the ground state's own method and magnetic order, for a metal or an insulator. They leave out the longitudinal shift, anharmonicity and the rest of the zone, so they can't show that a crystal is stable. Against 15 or more crystals' measurements, r²SCAN's and HSE06's highest frequency was typically 2 or 3% off, more if soft. Our DFT code gives the force constants, or VASP the forces on displaced atoms, from which our own scripts take them. The scripts impose the crystal's symmetry and the acoustic sum rule, and find the modes."}, "notes": ["Our DFT code calculated the vibrations at Γ by perturbation theory in r²SCAN+D3, for the relaxed crystal."], "values": {"lowest_optical_vibration_at_Γ_in_cm⁻¹": 111, "highest_vibration_at_Γ_without_the_longitudinal_shift_in_cm⁻¹": 254}, "structure": {"cell": {"a": 5.904}, "sites": [["Pb", "4a", 0, 0, 0], ["F", "8c", 0.25, 0.25, 0.25]], "relaxed_in": "r²SCAN+D3", "starting_structure": "a measured one from the Crystallography Open Database"}, "notes_on_the_results": {"notes": ["Optical vibrations at Γ in cm⁻¹, each with the element that has the largest share of its kinetic energy: 111 (×3, 85% F), 254 (×3, 100% F). In a polar crystal these are the transverse frequencies.", "Each element's frequency in cm⁻¹, if one of its atoms moved in every primitive cell, all in step, with the other atoms held, as a root mean square over sites and directions: Pb 44 and F 194. The root mean square of all the frequencies at Γ, with the three acoustic ones as zero, is 160 cm⁻¹."]}, "run_times": {"this_calculation": ["Our DFT code, r²SCAN+D3 DFPT Γ-point phonons with their ground state (3 atoms, 6×6×6 k-mesh): 11 s on 4 vCPUs (Intel Xeon)."]}}